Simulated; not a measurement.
{"formula": "LaNi3P2", "space_group": "C2/m", "property": "electric field gradients and quadrupole couplings", "method": {"name": "r²SCAN", "program": "our DFT code", "known_error": "In our tests on 74 crystals, none a known magnet or with a U, 83 quadrupole couplings lay typically 10% from the measured ones, but small ones can be far off, and in four salts with nearly degenerate d orbitals Fe's Mössbauer splittings were mostly 1.6 to 3 times too large."}, "notes": ["The gradients are for atoms at rest. Vzz is the tensor's principal value of largest size. A coupling is the size of eQVzz/h, for the isotope's tabulated quadrupole moment Q (Stone, IAEA, INDC(NDS)-0833, 2021). A site's number counts its element's sites in the structure's order.", "The gradients are those of the magnetic state, whose order, uneven filling of the orbitals or slight distortion can give a site a gradient or an asymmetry that the structure's symmetry forbids. Where it makes a site's atoms differ, the largest is given. An NQR line leaves out the hyperfine field of that order, which would split it."], "caution": "Some of these results are doubtful; see the notes after them.", "values": {"sites": {"La": {"Vzz_1e21_V_per_m2": -4.32, "asymmetry": 0.07, "Vzz_axis": "at 55° to its shortest bond (to P)", "isotope": "139La", "quadrupole_coupling_size_MHz": 21.5, "highest_NQR_line_MHz": 4.61}, "Ni1": {"Vzz_1e21_V_per_m2": -2.65, "asymmetry": 0.64, "isotope": "61Ni", "quadrupole_coupling_size_MHz": 10.4, "highest_NQR_line_MHz": 5.54}, "Ni2": {"Vzz_1e21_V_per_m2": 0.98, "asymmetry": 0.68, "isotope": "61Ni", "quadrupole_coupling_size_MHz": 3.85, "highest_NQR_line_MHz": 2.07}, "Ni3": {"Vzz_1e21_V_per_m2": 1.41, "asymmetry": 0.61, "isotope": "61Ni", "quadrupole_coupling_size_MHz": 5.52, "highest_NQR_line_MHz": 2.93}, "P1": {"Vzz_1e21_V_per_m2": -2.2, "asymmetry": 0.56}, "P2": {"Vzz_1e21_V_per_m2": 6.25, "asymmetry": 0.17}}}, "structure": {"cell": {"a": 14.468, "b": 3.787, "c": 7.094, "beta": 113.87}, "sites": [["La", "4i", 0.1498, 0, 0.0653], ["Ni", "4i", 0.0448, 0, 0.3803], ["Ni", "4i", 0.3143, 0, 0.5567], ["Ni", "4i", 0.4051, 0, 0.3341], ["P", "4i", 0.1873, 0, 0.6628], ["P", "4i", 0.4763, 0, 0.7865]], "relaxed_in": "r²SCAN", "starting_structure": "a calculated one from the Alexandria database"}, "ground_state": {"method": "r²SCAN", "program": "our DFT code", "energy_above_hull_meV_per_atom": 67, "magnetic_order": "ferromagnetic", "kind_of_order_is_decided_in_this_method": false}, "notes_on_the_results": {"notes": ["The gradient at Ni1, Ni2 and Ni3 is less sure than the known error says. In our repeats of gradients over 0.3 × 10²¹ V/m² that passed our other checks, our DFT code's and VASP's sizes differed by over a quarter at 17 of 48 sites of Ni and 12 of 44 of Ir, against 4% of all others.", "At Ni1, Ni2, Ni3, P1 and P2, a coarser mesh of k-points may change the gradient by up to a quarter, or by 0.04 × 10²¹ V/m² where it is small.", "The remaining notes are on the crystal's structure and ground state.", "The magnetic order is undecided, since the lowest states are too close to rank with confidence. DFT often gives a metal weak moments that the real one lacks, so this one's may not be real."]}, "run_times": {"this_property": ["Our DFT code, r²SCAN single point with electric field gradients, 2 runs (12 atoms, spin-polarised): 1.8 min (525 k-points) and 3.5 min (1,120 k-points) on 16 vCPUs (AMD EPYC)."]}}